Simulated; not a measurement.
{"formula": "Y10IrAl3", "space_group": "P6_3/mmc", "property": "surface energy and work function", "of": {"face": "(1 0 -1 1)", "termination": "half a plane of Y, with Y at 0.16 Å and 2 Al at 0.86 Å beneath it as cut"}, "method": {"name": "r²SCAN on a slab", "program": "dft", "known_error": "In our r²SCAN tests, work functions were 0.2 eV too low on average and up to 0.7 (37 faces of 16 crystals), and five elements' mean surface energies within 21% of measurement; compounds' are untested."}, "notes": ["The surface stress is rough: in our test on one face of a metal, it went from 0.8 to 1.9 N/m with the mesh and the thickness.", "The cut leaves half of one plane on each side, and a face that ends in a whole plane can have very different values.", "The cut breaks 22.0 Y–Y (3.51 to 3.66 Å), 12.2 Y–Al (3.06 to 3.52 Å) and 1.6 Y–Ir (2.79 Å) bonds per nm², for the two new faces together.", "The slab is bare and stoichiometric. A learned potential (PET-OMat) chose its cut and starting positions, from which r²SCAN relaxed it, with its middle held. A reconstruction may have been missed, and no other thickness was tried.", "The values leave out spin–orbit coupling."], "structure": {"cell": {"a": 9.643, "c": 9.621}, "sites": [["Y", "2a", 0, 0, 0], ["Y", "6h", 0.541, 0.082, 0.25], ["Y", "12k", 0.2074, 0.4148, 0.0597], ["Ir", "2c", "1/3", "2/3", 0.25], ["Al", "6h", 0.8871, 0.7742, 0.25]], "relaxed_in": "r²SCAN", "starting_structure": "a calculated one from the Materials Cloud three-dimensional crystals database, as copied in the data set Massive Atomic Diversity", "slab": {"atoms": 112, "thickness_A": 12.6, "surface_cell": {"a": 13.62, "b": 19.29, "gamma": 110.7}}}, "values": {"surface_energy_J_per_m2": 1.21, "work_function_eV": 3.13, "tensile_surface_stress_averaged_over_directions_N_per_m": 1.3, "outer_atoms_move_out_from_slab_middle_A": {"Y": 0.11}}, "ground_state": {"method": "r²SCAN", "program": "dft", "energy_above_hull_meV_per_atom": 8, "magnetic_order": "none"}, "notes_on_the_results": {"notes": ["Another cut of this face gives 1.18 J/m², as the mean of its two sides.", "Another cut of this face gives 1.21 J/m², as the mean of its two sides."]}, "run_times": {"this_property": ["The learned potential PET-OMat, first guess at the structure, which DFT may not use (28 atoms): 7 s on 4 vCPUs (Intel Xeon).", "The learned potential PET-OMat, screening and relaxations of candidate slabs, 3 runs (at most 112 atoms): from 76 s (1 face) to 7.2 min (13 faces) on 16 vCPUs, summing to 11 min.", "r²SCAN relaxation in a fixed cell, 7 runs (cell with vacuum): from 91 s (56 atoms, 16 k-points, 6 steps) to 5.4 min (112 atoms, 12 k-points, 8 steps) on 16 vCPUs (AMD EPYC), summing to 20 min.", "r²SCAN single point, 12 runs: from 24 s (28 atoms, 252 k-points) to 4.4 min (112 atoms, 24 k-points, cell with vacuum) on 16 vCPUs (AMD EPYC), summing to 25 min.", "Together these used 15 vCPU-hours.", "These runs were for 7 cuts of its faces together."]}}